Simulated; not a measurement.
{"formula": "Cr4O2SeS", "space_group": "Pm", "property": "effective masses", "method": {"name": "r²SCAN without spin–orbit coupling or phonons, as the bare bands' conductivity masses, averaged over each edge's carriers at 300 K", "program": "The DFT code and BoltzTraP2 26.3.1", "known_error": "We have no test on magnets, whose masses depend strongly on the functional."}, "notes": ["A carrier's mass is the harmonic mean over directions.", "The distance to the next band is the least at one k-point, among the states within 0.1 eV of the edge.", "The moments are held in their order, which a real crystal may have lost at 300 K. Another order, even of nearly the same energy, can halve or double a heavy mass.", "The remaining notes are on the crystal's structure and ground state.", "r²SCAN can choose the wrong magnetic order, or give one to a crystal that really has none.", "r²SCAN puts the magnetic metals Cr, Fe and Co too low in energy beside many of their compounds, so this crystal's energy above the hull may be too high."], "caution": "Some of these results are doubtful; see the notes after them.", "structure": {"cell": {"a": 3.296, "b": 6.18, "c": 5.973, "beta": 104.03}, "sites": [["Cr", "1a", 0, 0, 0], ["Cr", "1b", 0.3632, 0.5, 0.8458], ["Cr", "2c", 0.6787, 0.2546, 0.4116], ["O", "1a", 0.5979, 0, 0.2042], ["O", "1b", 0.7625, 0.5, 0.6315], ["Se", "1a", 0.3524, 0, 0.6696], ["S", "1b", 0.9935, 0.5, 0.16]], "relaxed_in": "r²SCAN", "starting_structure": "a calculated one from the Open Quantum Materials Database"}, "values": {"electron_mass_mₑ": 1.5, "electron_masses_by_direction_mₑ": {"at 14° from a": 0.8, "along b": 2.6, "at 14° from the normal to the ab plane": 2.7}, "electron_density_of_states_mass_mₑ": 4.5, "effective_density_of_conduction_states_at_300_K_per_cm3": 2.4e+20, "distance_to_the_next_conduction_band_of_its_spin_eV": 0.12, "hole_mass_mₑ": 2.3, "hole_masses_by_direction_mₑ": {"at 24° from the normal to the bc plane": 1.6, "at 2° from [10−1]": 2.4, "along b": 3.8}, "hole_density_of_states_mass_mₑ": 3.2, "effective_density_of_valence_states_at_300_K_per_cm3": 1.4e+20, "distance_to_the_next_valence_band_of_its_spin_eV": 0.0}, "ground_state": {"method": "r²SCAN", "program": "dft", "energy_above_hull_meV_per_atom": 161, "magnetic_order": "antiferromagnetic"}, "notes_on_the_results": {"notes": ["The gap of these bands, 0.67 eV, is well under HSE06's, 2.00, but HSE06 can overstate the gaps of such compounds, so either may be the nearer.", "The magnetic cell is twice as large as the crystal's primitive cell. That folds the bands, so the next band can be the same one, brought from another wavevector.", "The remaining notes are on the crystal's structure and ground state.", "The crystal's relaxation began in space group Amm2 with 8 atoms in the primitive cell, and didn't keep that symmetry.", "Without a U, the gap in r²SCAN of a compound with moments on an open d shell can be several times too narrow."]}, "run_times": {"this_property": ["r²SCAN single point with band energies, 7 runs (16 atoms, 160 k-points, spin-polarised): from 17 s (bands at 9 k-points) to 90 s (bands at 320 k-points) on 16 vCPUs (AMD EPYC), summing to 6.0 min.", "BoltzTraP2, band interpolation and Boltzmann transport (16 atoms, 8 bands, 576 irreducible k-points): 29 s on 4 vCPUs (AMD EPYC).", "Together these used 97 vCPU-minutes."]}}